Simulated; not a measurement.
{"formula": "Na3Nd2ErTe6", "space_group": "C2/m", "property": "band gap", "method": {"name": "HSE06, without phonons or spin–orbit coupling, but for the values that name the coupling", "program": "our DFT code", "known_error": "In our tests on six semiconductors with 4f electrons in the core, HSE06's gap was narrower than the measured one, mostly an edge of absorption, by 0.35 eV on average and by up to 0.6."}, "notes": ["HSE06's band edges were sought on its k-mesh, at points where the ground state's bands lie at or near their edges, and where its own levels pointed to a narrower gap. So a place that symmetry doesn't fix is usually taken from those bands, and is only rough.", "Real 4f levels can lie within the gap, and absorb light below it.", "Coordinates of k are in the reciprocal axes of the conventional cell.", "The remaining notes are on the crystal's structure and ground state.", "Nd and Er are calculated as trivalent, with their 4f electrons held in the core, so those moments and levels are left out. Their PAW files are pslibrary's, regenerated with an added f projector that was set by agreement with VASP.", "The ground state's values with spin–orbit coupling are our DFT code's without it, plus the changes that VASP finds in r²SCAN, since our DFT code can't add it with our PAW files that hold 4f electrons in the core."], "caution": "The crystal's structure or ground state is in some doubt; see the notes after the results.", "structure": {"cell": {"a": 7.731, "b": 13.392, "c": 7.867, "beta": 109.14}, "sites": [["Na", "2a", 0, 0, 0], ["Na", "4g", 0, 0.3304, 0], ["Nd", "4h", 0, 0.1662, 0.5], ["Er", "2d", 0, 0.5, 0.5], ["Te", "4i", 0.2566, 0, 0.7398], ["Te", "8j", 0.2417, 0.338, 0.7396]], "relaxed_in": "r²SCAN+rVV10", "starting_structure": "a calculated one from the Alexandria database"}, "values": {"band_gap_eV": 1.73, "gap_type": "indirect", "valence_top_at": "Γ", "conduction_bottom_at": "zone-boundary point k = (0, 1, 0)", "least_direct_gap_eV": 2.33, "least_direct_gap_at": "near k = (0, 0.78, 0)", "band_gap_with_spin_orbit_eV": 1.43, "least_direct_gap_with_spin_orbit_eV": 2.22}, "ground_state": {"method": "r²SCAN+rVV10", "program": "our DFT code", "energy_above_hull_meV_per_atom": 3, "band_gap_eV": 1.4, "band_gap_with_spin_orbit_eV": 1.1, "magnetic_order_without_4f_moments": "none"}, "notes_on_the_results": {"notes": ["The gap with spin–orbit coupling is HSE06's, less the 0.30 eV that the coupling takes from the gap in VASP's r²SCAN on this structure. That is only an estimate, and may be too wide, since VASP's band edges weren't searched for. The least direct gap with it is estimated in the same way. The coupling can't be added in our DFT code, since our PAW files with 4f electrons in the core are only scalar-relativistic.", "The remaining notes are on the crystal's structure and ground state.", "The ground state's band edges weren't searched for again with spin–orbit coupling, so its gap with that may be too wide."]}, "run_times": {"this_property": ["Our DFT code, HSE06 single point with band energies (12 atoms, 36 k-points, bands at 5 k-points): 3.8 min on 16 vCPUs (Intel Xeon)."]}}